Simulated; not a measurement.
{"material": "amorphous SiO₂/largely crystalline HfO₂ with an oxide layer of U, at 10.9×10¹⁴ cations/cm²", "family": "thinner and thicker dipole layers between amorphous silica and largely crystalline hafnia", "design": {"dopant": "U", "codopant": null, "share": 50, "cations": 12}, "added_cations_1e14_per_cm2": {"U": 10.88}, "method": "Learned potentials made this structure. NEP89 quenched the two films, and PET-MAD relaxed them, and then, with every mass set to 25 u, melted the middle of the stack at 5000 K, held it at 3200 K for 4.5 ps, cooled it to 1400 K in 9 ps and then to 100 K, and relaxed it. r²SCAN at 500 eV (PAW, Γ point, dipole correction) then relaxed it for up to 12 steps, towards 0.12 eV/Å. Atoms tagged 0 stayed where the potentials put them, and those tagged 2 moved as one body. The undoped stacks' and crystalline oxides' values were calculated beforehand in the DFT code, with the same PAW files. A threshold shift is the vacuum step of a blank, which is the same stack with a layer of HfO₂, less this stack's. The blank's layer has as many cations as this one. What HSE06 adds to the blank is taken from a blank with eight. No cell was tested for whether bonds still join the silica to the hafnia.", "check_against_measurements": "At this dose the method failed its check. With La, Al and Y, mean shifts from the blank were 0.37 V off, where predicting no shift gives 0.29, though the three came out in the measured order. From the stack with no layer, which wasn't the check's zero, they were 0.20 V off. The measured values were interpolated or scaled from other doses, and the other elements and quantities are unchecked at this one. No measured shift was compared for U.", "limits": "There is no silicon channel, gate metal or fixed charge, and the layer was put at the interface by hand. The potentials have no explicit long-range electrostatics. PET-MAD's energies favour large dipoles more than r²SCAN's do, so it probably exaggerates differences between layers. The slab's free faces can set its gap. The melt's height is fixed by an assumed volume for each oxide, which the added thickness mostly repeats.", "note": "This is one small glass. Its step scatters from glass to glass by 0.6 to 1.2 V, depending on the layer, so only the mean of many is a prediction. A state's shares are as the DFT code divides it among the atoms, and another division would give other shares.", "zero_of_the_shifts": "The blank only adds HfO₂ to HfO₂, which should shift nothing, yet its vacuum step lies 0.41 ± 0.05 V from that of the stack with no layer, for an unknown cause. So the zero of these shifts is unsure by about that much, and those from the blank were mostly more negative than the measured ones. This layer's mean shift is negative from the blank and positive from the stack with no layer, so the calculation doesn't show which way it moves a threshold.", "threshold_shift_of_all_cells_V": {"mean": -0.301, "standard_error": 0.068, "cells": 117, "mean_from_the_stack_with_no_layer": 0.096}, "r2SCAN": {"vacuum_step_hafnia_less_silica_eV": -1.154, "slab_gap_eV": 1.404, "highest_filled_state_shares": {"O": 0.95, "Si": 0.0, "Hf": 0.05, "U": 0.0}, "lowest_empty_state_shares": {"O": 0.12, "Si": 0.0, "Hf": 0.0, "U": 0.88}, "threshold_shift_V": -0.624, "largest_force_left_eV_per_angstrom": 0.409, "dopants": {"U": {"effective_coordination_number": 4.25, "oxygen_bond_angstrom": 1.989, "share_of_its_oxygens_on_Si": 0.18, "share_of_its_oxygens_on_Hf": 0.27}}, "Si_O_Si_bridges": 43, "oxygens_on_one_Si": 10, "O_O_bonds": 0}, "structure_from_the_learned_potentials": {"cell_angstrom": [10.5, 10.5, 33.0], "elements": "O O O Si O O Si Si O O O O O O Si O O Si Si O O O Si O O Si Si Si Si O O O Si Si O O O O O O O O O Si O Si O O O O O O Si Si Si O Si O Si O Si O O Si O Si Si O O O O O O O Hf O O O Hf O O O Hf O O O O Hf Hf Hf O Hf Hf Hf O Hf Hf O Hf O Hf Hf O O O Hf Hf O O O O O Hf O O O Hf O O O Hf Hf O Hf O Hf Hf O O O O O O O O O Hf O O O O O O O O O O O O O O O O O O O O U O O O O O U O O O O O O O U U U U U O O O O O O O U O O O U U U U O", "tags": "001010111011001110000110000011110101011110001100110011000111111100001100212122211211121222112121112111212212211112122212222121111112221122221212111111111111111111111111111111111111111111111111", "positions_angstrom": [[1.993, 1.491, 9.074], [4.124, 2.274, 7.677], [1.501, 9.332, 12.465], [9.264, 4.665, 6.152], [8.696, 9.167, 10.374], [5.684, 2.677, 5.645], [4.667, 9.525, 9.666], [6.509, 1.222, 11.106], [7.958, 1.112, 10.351], [8.797, 4.752, 7.707], [7.328, 7.01, 10.979], [0.942, 5.699, 9.798], [2.145, 7.383, 8.137], [10.11, 0.345, 8.829], [5.29, 4.046, 10.149], [9.748, 7.766, 12.243], [3.778, 3.634, 9.706], [0.971, 0.713, 8.066], [4.201, 2.12, 6.071], [4.209, 0.537, 5.709], [8.827, 8.846, 6.162], [2.335, 1.348, 12.035], [8.643, 10.459, 9.426], [0.707, 1.694, 6.783], [6.186, 9.282, 6.141], [2.077, 8.446, 6.904], [9.853, 7.606, 6.472], [4.667, 9.713, 6.53], [1.402, 2.636, 12.385], [5.091, 7.797, 12.185], [8.737, 3.57, 10.014], [6.432, 4.508, 9.075], [0.854, 7.152, 9.101], [9.26, 3.479, 11.559], [7.365, 2.613, 7.776], [5.848, 2.684, 10.861], [4.688, 10.034, 8.118], [3.294, 9.782, 10.533], [3.88, 10.098, 13.159], [0.827, 8.284, 10.232], [9.386, 2.846, 15.543], [10.065, 7.369, 8.098], [2.804, 2.816, 5.498], [7.881, 3.848, 8.694], [5.717, 10.445, 10.477], [6.554, 7.387, 18.703], [1.689, 9.894, 7.509], [1.978, 3.761, 7.775], [10.007, 4.905, 11.845], [5.128, 5.46, 10.963], [3.549, 8.567, 6.229], [7.71, 10.076, 8.165], [2.734, 10.284, 11.995], [1.018, 5.287, 11.385], [2.926, 2.761, 8.644], [8.186, 3.61, 5.479], [1.425, 3.113, 6.39], [5.138, 7.949, 9.686], [8.342, 8.156, 11.566], [5.222, 6.768, 17.953], [5.688, 6.981, 10.9], [1.729, 9.354, 17.429], [6.462, 0.858, 12.687], [0.793, 8.03, 11.838], [9.304, 6.249, 5.736], [7.235, 2.443, 6.154], [7.643, 9.903, 6.555], [7.726, 0.898, 5.863], [10.446, 2.355, 11.703], [9.505, 4.77, 19.571], [0.268, 4.088, 5.819], [0.856, 7.983, 5.92], [8.325, 4.88, 27.468], [6.949, 8.505, 23.551], [1.781, 3.127, 27.092], [1.422, 10.028, 21.935], [8.323, 1.38, 27.464], [0.309, 10.128, 25.707], [9.696, 8.377, 25.993], [4.208, 1.327, 23.844], [3.1, 6.912, 14.527], [0.307, 3.129, 25.705], [2.581, 6.407, 23.329], [9.834, 3.097, 22.087], [2.637, 2.691, 17.274], [3.032, 10.135, 25.509], [9.454, 8.42, 23.912], [1.782, 10.128, 27.094], [1.782, 6.626, 27.088], [7.032, 6.627, 27.096], [0.656, 4.695, 16.841], [2.772, 3.053, 23.384], [4.448, 8.38, 25.991], [2.778, 10.102, 23.422], [3.076, 8.38, 27.46], [8.044, 10.218, 23.39], [8.019, 6.563, 23.358], [9.301, 7.006, 21.8], [7.028, 3.127, 27.093], [7.573, 0.818, 17.387], [7.468, 4.344, 19.854], [5.433, 4.794, 22.22], [0.633, 1.379, 27.52], [6.323, 6.714, 22.163], [3.076, 4.877, 27.459], [9.695, 1.378, 25.993], [0.243, 1.244, 22.305], [5.884, 8.382, 27.521], [5.558, 3.127, 25.703], [4.18, 10.198, 21.854], [4.247, 3.121, 21.971], [4.445, 1.199, 16.354], [5.494, 1.442, 22.237], [3.034, 6.629, 25.505], [1.708, 8.275, 23.719], [5.56, 6.63, 25.706], [4.443, 1.377, 25.993], [0.635, 4.881, 27.518], [4.035, 4.875, 23.858], [8.283, 10.128, 25.51], [7.031, 10.128, 27.093], [9.694, 4.878, 25.993], [8.326, 8.378, 27.466], [8.143, 3.295, 23.29], [0.635, 8.375, 27.519], [10.28, 5.099, 21.66], [0.2, 8.417, 22.319], [5.06, 2.215, 18.83], [1.536, 4.656, 23.129], [1.403, 0.947, 15.692], [1.962, 2.278, 21.619], [8.282, 6.628, 25.51], [0.31, 6.627, 25.699], [5.884, 4.878, 27.518], [0.128, 1.343, 20.25], [6.485, 2.674, 15.205], [4.447, 4.878, 25.989], [5.882, 1.377, 27.519], [3.029, 3.124, 25.506], [3.074, 1.38, 27.468], [9.395, 10.121, 21.885], [8.28, 3.132, 25.509], [4.249, 8.406, 23.74], [5.562, 10.129, 25.7], [7.526, 8.804, 12.811], [6.753, 4.018, 17.885], [0.177, 2.131, 17.933], [9.442, 5.028, 23.836], [9.403, 1.339, 23.884], [1.956, 3.996, 11.643], [8.151, 4.93, 21.737], [6.675, 10.288, 21.738], [1.253, 6.714, 21.733], [1.538, 6.622, 12.156], [1.295, 4.306, 20.214], [6.731, 10.25, 15.066], [3.886, 6.363, 21.748], [0.806, 2.892, 16.038], [1.362, 3.016, 13.963], [5.626, 5.092, 20.209], [6.922, 1.492, 23.625], [5.787, 7.479, 14.806], [6.78, 4.794, 23.788], [4.954, 3.356, 17.402], [4.506, 4.608, 16.054], [7.144, 8.515, 17.69], [9.156, 0.764, 13.771], [8.112, 3.194, 12.635], [6.701, 3.035, 21.642], [2.547, 0.928, 19.204], [2.767, 6.673, 17.376], [4.172, 6.913, 15.984], [9.114, 0.812, 18.977], [2.841, 0.179, 16.997], [1.84, 2.609, 19.552], [5.69, 9.207, 13.52], [7.731, 6.364, 19.053], [3.208, 8.071, 19.867], [8.799, 6.016, 16.557], [5.995, 8.16, 20.025], [4.332, 9.185, 15.949], [9.727, 9.675, 18.578], [0.681, 6.78, 19.064], [9.855, 6.188, 17.969], [8.171, 2.311, 19.547], [1.644, 1.32, 23.84], [3.428, 4.556, 18.929], [3.291, 6.331, 19.514], [5.421, 8.491, 21.978], [6.013, 10.146, 16.99], [7.849, 1.829, 14.331], [4.667, 10.013, 18.338]]}, "structure_after_r2SCAN": {"cell_angstrom": [10.5, 10.5, 33.0], "elements": "O O O Si O O Si Si O O O O O O Si O O Si Si O O O Si O O Si Si Si Si O O O Si Si O O O O O O O O O Si O Si O O O O O O Si Si Si O Si O Si O Si O O Si O Si Si O O O O O O O Hf O O O Hf O O O Hf O O O O Hf Hf Hf O Hf Hf Hf O Hf Hf O Hf O Hf Hf O O O Hf Hf O O O O O Hf O O O Hf O O O Hf Hf O Hf O Hf Hf O O O O O O O O O Hf O O O O O O O O O O O O O O O O O O O O U O O O O O U O O O O O O O U U U U U O O O O O O O U O O O U U U U O", "tags": "001010111011001110000110000011110101011110001100110011000111111100001100212122211211121222112121112111212212211112122212222121111112221122221212111111111111111111111111111111111111111111111111", "positions_angstrom": [[1.993, 1.491, 9.074], [4.124, 2.274, 7.677], [1.527, 9.351, 12.455], [9.264, 4.665, 6.152], [8.687, 9.151, 10.355], [5.684, 2.677, 5.645], [4.688, 9.55, 9.67], [6.517, 1.252, 11.136], [7.963, 1.104, 10.372], [8.797, 4.752, 7.707], [7.337, 7.003, 11.066], [0.949, 5.704, 9.801], [2.145, 7.383, 8.137], [10.11, 0.345, 8.829], [5.299, 4.065, 10.159], [9.736, 7.831, 12.288], [3.797, 3.624, 9.708], [0.971, 0.713, 8.066], [4.201, 2.12, 6.071], [4.209, 0.537, 5.709], [8.827, 8.846, 6.162], [2.396, 1.35, 11.942], [8.641, 10.46, 9.425], [0.707, 1.694, 6.783], [6.186, 9.282, 6.141], [2.077, 8.446, 6.904], [9.853, 7.606, 6.472], [4.667, 9.713, 6.53], [1.478, 2.636, 12.298], [5.11, 7.766, 12.318], [8.751, 3.57, 10.007], [6.444, 4.522, 9.086], [0.854, 7.152, 9.101], [9.317, 3.478, 11.524], [7.365, 2.613, 7.776], [5.885, 2.732, 10.9], [4.688, 10.034, 8.118], [3.275, 9.745, 10.48], [3.955, 10.114, 13.053], [0.807, 8.276, 10.243], [9.601, 2.866, 15.409], [10.065, 7.369, 8.098], [2.804, 2.816, 5.498], [7.881, 3.848, 8.694], [5.672, 10.527, 10.492], [6.838, 7.532, 18.739], [1.689, 9.894, 7.509], [1.978, 3.761, 7.775], [10.041, 4.902, 11.857], [5.132, 5.478, 10.982], [3.549, 8.567, 6.229], [7.71, 10.076, 8.165], [2.766, 10.278, 11.936], [1.041, 5.307, 11.381], [2.926, 2.761, 8.644], [8.186, 3.61, 5.479], [1.425, 3.113, 6.39], [5.184, 7.988, 9.776], [8.33, 8.194, 11.585], [5.529, 6.842, 17.997], [5.695, 7.0, 10.985], [2.15, 9.085, 17.082], [6.509, 0.932, 12.733], [0.784, 8.055, 11.848], [9.304, 6.249, 5.736], [7.235, 2.443, 6.154], [7.643, 9.903, 6.555], [7.726, 0.898, 5.863], [10.513, 2.368, 11.635], [9.826, 4.83, 19.525], [0.268, 4.088, 5.819], [0.856, 7.983, 5.92], [8.682, 5.019, 27.476], [7.288, 8.645, 23.573], [2.137, 3.266, 27.1], [1.799, 10.171, 21.918], [8.679, 1.52, 27.472], [0.666, 10.268, 25.715], [10.052, 8.517, 26.001], [4.568, 1.444, 23.847], [3.176, 6.943, 14.789], [0.664, 3.269, 25.713], [2.914, 6.536, 23.374], [10.223, 3.245, 22.029], [2.741, 2.828, 16.962], [3.389, 10.274, 25.517], [9.802, 8.579, 23.893], [2.138, 10.268, 27.102], [2.138, 6.766, 27.096], [7.389, 6.767, 27.104], [0.763, 4.808, 16.846], [3.132, 3.187, 23.384], [4.804, 8.519, 25.998], [3.137, 10.236, 23.428], [3.432, 8.519, 27.468], [8.436, 10.363, 23.398], [8.422, 6.694, 23.369], [9.662, 7.15, 21.794], [7.385, 3.267, 27.101], [8.066, 0.747, 17.144], [7.833, 4.447, 19.89], [5.79, 4.943, 22.326], [0.989, 1.518, 27.528], [6.747, 6.846, 22.139], [3.432, 5.017, 27.466], [10.052, 1.518, 26.001], [0.617, 1.392, 22.247], [6.241, 8.521, 27.529], [5.914, 3.266, 25.71], [4.562, 10.299, 21.866], [4.644, 3.256, 22.02], [4.575, 1.245, 16.163], [5.875, 1.573, 22.275], [3.391, 6.769, 25.512], [2.057, 8.436, 23.73], [5.916, 6.769, 25.714], [4.799, 1.517, 26.001], [0.991, 5.02, 27.526], [4.395, 4.997, 23.896], [8.64, 10.268, 25.517], [7.387, 10.268, 27.1], [10.05, 5.018, 26.001], [8.682, 8.518, 27.474], [8.552, 3.43, 23.285], [0.991, 8.515, 27.527], [10.668, 5.258, 21.588], [0.576, 8.557, 22.307], [5.856, 1.833, 18.247], [1.912, 4.764, 23.107], [1.5, 0.881, 15.641], [2.35, 2.463, 21.472], [8.639, 6.768, 25.518], [0.666, 6.767, 25.707], [6.24, 5.017, 27.525], [0.503, 1.47, 20.17], [6.718, 2.651, 15.338], [4.803, 5.017, 25.996], [6.238, 1.517, 27.527], [3.385, 3.263, 25.513], [3.431, 1.519, 27.476], [9.758, 10.279, 21.848], [8.636, 3.271, 25.516], [4.59, 8.542, 23.762], [5.918, 10.269, 25.708], [7.464, 8.917, 12.761], [6.883, 4.184, 17.969], [0.355, 2.209, 17.872], [9.82, 5.16, 23.819], [9.784, 1.487, 23.851], [2.003, 4.03, 11.611], [8.526, 5.063, 21.725], [7.047, 10.411, 21.77], [1.603, 6.843, 21.802], [1.525, 6.643, 12.177], [1.812, 4.603, 20.12], [6.902, 10.307, 15.061], [4.275, 6.467, 21.849], [0.967, 3.002, 15.954], [1.48, 2.961, 13.884], [5.875, 5.26, 20.258], [7.3, 1.642, 23.633], [5.922, 7.423, 14.855], [7.175, 4.925, 23.803], [5.354, 3.292, 17.128], [4.853, 4.71, 15.99], [7.4, 8.689, 17.744], [9.276, 0.714, 13.6], [8.199, 3.163, 12.636], [7.075, 3.18, 21.614], [2.904, 1.137, 18.932], [3.1, 6.278, 17.553], [4.361, 6.958, 16.146], [9.45, 0.903, 18.915], [2.99, 0.145, 16.725], [2.131, 2.774, 19.44], [5.679, 9.178, 13.681], [8.0, 6.488, 19.099], [3.566, 7.749, 19.755], [8.987, 6.129, 16.589], [6.285, 8.333, 20.04], [4.526, 9.272, 15.635], [10.205, 9.842, 18.466], [0.772, 7.03, 19.122], [10.106, 6.365, 17.934], [8.458, 2.395, 19.45], [2.007, 1.483, 23.766], [4.0, 4.081, 18.961], [3.833, 5.994, 19.596], [5.804, 8.609, 22.037], [6.306, 10.379, 17.05], [8.016, 1.769, 14.265], [4.826, 9.845, 18.065]]}, "run_times": ["melt and quench of 2 cells with the learned potential PET-MAD, 64 runs (192 atoms): 3,184 to 7,906 s each on 4 vCPUs (AMD EPYC, Intel Xeon).", "r²SCAN relaxation, 128 runs (192 atoms): 1,016 to 10,690 s each on 16 vCPUs (AMD EPYC, Intel Xeon).", "HSE06 single point, 4 runs (192 atoms): 844 to 1,442 s each on 16 vCPUs (AMD EPYC)."]}